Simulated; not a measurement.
{"formula": "MgZn3O4", "space_group": "Pmn2_1", "property": "point defect", "of": {"defect": "interstitial Zn"}, "method": {"name": "r²SCAN supercell at one k-point, searched from several starting structures in PBEsol, relaxed in VASP, given its energies by single points in our DFT code, corrected for its size, and set against HSE06's band edges", "program": "VASP 6.6.1 for the supercells' structures, with our DFT code for their energies, our DFT code for the band edges and the permittivity, and pydefect 0.10.1 for the correction", "known_error": "This sort of defect wasn't checked systematically, but donors' levels deeper than 0.1 eV were 0.4 eV from measured ones on average, and anion vacancies' 0.6 eV; formation energies were 0.5 eV off for Schottky and Frenkel pairs, nearly all in halides, and a like calculation of neutral oxygen vacancies was 0.8 eV off. All those tests but the oxygen vacancies' had VASP's energies for the supercells, and not our DFT code's. The cells weren't relaxed again in our DFT code, which would usually change the energies only slightly."}, "notes": ["Charges from +2 to 0 were calculated, in a supercell of 64 atoms whose images lie 10.0 Å apart. There, at one mean-value k-point, away from Γ, VASP relaxed six defect structures with PBEsol, and then, with r²SCAN, the best at each charge that the defect held. A relaxation stops, often at its first step in the second functional, once it is predicted to gain under 4 meV more in the first or 8 meV in the second, and that gain is counted. One that runs out of steps may have up to 50 meV left. The size correction (after Kumagai and Oba) uses a static permittivity of 7.6 to 8.5 by axis.", "Only its likeliest places were calculated, so a lower one may have been missed. Only the nearest neighbours are listed, so longer bonds may be left out. HSE06 often makes so wide a gap too narrow, by a few tenths of an eV or, in the widest, by over 2 eV, so levels may lie further from one edge or both than is given, and one just inside the true gap may be missed. The edges' error also passes into the formation energies of charged states, and of those with a shallow or localised carrier.", "The remaining notes are on the crystal's structure and ground state.", "The gap of an oxide of Zn, Cd, In or tetravalent Sn in r²SCAN is often half the real one."], "caution": "Some of these results are doubtful; see the notes after them.", "values": {"host_band_gap_eV": 3.2, "stable_charges": [2, 1, 0], "further_charges_may_be_stable": true, "transition_levels": [{"charges": "+2/+1", "above_valence_band_eV": 2.97, "below_conduction_band_eV": 0.23, "kind": "shallow donor"}, {"charges": "+1/0", "above_valence_band_eV": 3.15, "below_conduction_band_eV": 0.06, "kind": "shallow donor"}], "formation_energy_with_fermi_level_at_valence_band_top_eV": {"+2": -2.25, "+1": 0.73, "0": 3.87}, "formation_energy_with_fermi_level_in_mid_gap_eV": 0.96, "growth_for_these_energies": {"favours_the_defect": "most", "chemical_potentials_from_elements_at_0_K_eV": {"Zn": 0.0}, "in_equilibrium_with": ["the phases into which the crystal would decompose, in its place", "elemental Zn"]}, "opposite_growth": {"chemical_potentials_from_elements_at_0_K_eV": {"Zn": -2.17}, "in_equilibrium_with": ["the phases into which the crystal would decompose, in its place", "O₂ gas at 1000 K and 1 bar", "solid MgO from the Materials Project"], "adds_to_formation_energy_eV": 2.17}}, "structure": {"cell": {"a": 6.486, "b": 5.617, "c": 5.187}, "sites": [["Mg", "2a", 0, 0.1659, 0], ["Zn", "2a", 0, 0.8307, 0.4997], ["Zn", "4b", 0.2499, 0.3342, 0.5], ["O", "2a", 0, 0.1657, 0.6195], ["O", "2a", 0, 0.8339, 0.1175], ["O", "4b", 0.2487, 0.3326, 0.1178]], "relaxed_in": "r²SCAN", "starting_structure": "a calculated one from the Alexandria database"}, "ground_state": {"method": "r²SCAN", "program": "our DFT code", "energy_above_hull_meV_per_atom": 24, "magnetic_order": "none"}, "notes_on_the_results": {"notes": ["Aligned by the mean electrostatic potential, HSE06's valence-band top lies 0.92 eV below r²SCAN's, and its conduction-band bottom 0.34 eV above r²SCAN's, whose gap is 1.95 eV with the supercell's settings. Unless it is said below, a deep level stays put while those edges move, so its depth changes by that edge's shift.", "The formation energies and levels are from single points in our DFT code with r²SCAN, at the same k-point, on the structures that VASP relaxed: the perfect cell's and the defect's at a charge of +2. The elements' energies are our DFT code's too, as the chemical potentials are. The structures, the spins, the orbitals that decide which states count and the band masses are VASP's. So are r²SCAN's own gap and band edges above.", "The level (+2/+1) is shallow: no deeper state of its electron was found by a search that began in PBEsol, and a hydrogen-like model with a calculated band mass of 0.27 free-electron masses binds it by roughly 0.23 eV. The level (+1/0) is shallow: no deeper state of its electron was found by a search that began in PBEsol, and a hydrogen-like model with a calculated band mass of 0.27 free-electron masses binds it by roughly 0.058 eV.", "At a charge of +2, it has 6 O at 2.02 to 2.39 Å and 2 Zn at 2.41 Å.", "These energies put the crystal 24 meV per atom above its competing phases of other formulas, which is within the functional's error, so it is taken as level with them, which narrows the chemical potentials' range or fixes them.", "No run was made at a negative charge, since the search stops where PBEsol shows no level of the defect's own for more electrons, so such a state isn't ruled out.", "O₂ is taken as no richer than at 1000 K and 1 bar, and all else is at 0 K. With the Fermi level less than 1.12 eV above the valence-band top its energy is below zero, so it would form until it had pushed the Fermi level back."]}, "run_times": {"this_property": ["Our DFT code, r²SCAN single point, 3 runs: from 11 s (16 atoms, 48 k-points) to 50 s (64 atoms, 1 k-point) on 4 vCPUs, summing to 86 s.", "Our DFT code, HSE06 single point with band energies (16 atoms, 54 k-points, bands at 1 k-point): 48 s on 16 vCPUs (AMD EPYC).", "Our DFT code, r²SCAN single point with band energies (16 atoms, 108 k-points, bands at 4 k-points): 14 s on 4 vCPUs (AMD EPYC).", "Our DFT code, r²SCAN DFPT Γ-point phonons, permittivity and Born charges with their ground state (16 atoms, 96 k-points, further k-points of its own for the field's response): 77 s on 16 vCPUs (AMD EPYC).", "pydefect, finite-size charge corrections, 5 runs: 2 to 3 s each on 4 vCPUs, summing to 11 s.", "Its runs, timed or not, include those on the perfect crystal, and any on an element, but not those behind its hull of competing phases."]}}